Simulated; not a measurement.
{"step": "Ti(Cp)* → Ti* + (Cp)*", "abbreviations": {"Cp": "cyclopentadienyl, C5H5"}, "face": "C54-TiSi₂(111)", "about": "Part of a network of reactions for the thermal atomic layer deposition of TiSi2 on itself. The slab was cut from the crystal at rev-vdW-DF2's lattice (a = 4.805, b = 8.267, c = 8.541 Å), and is 6.9 Å thick, with its lowest 42% of atoms held and Si outermost. In rev-vdW-DF2 it had the lowest surface energy of 26 endings of 9 low-index faces that aren't polar, each in its smallest cell, at chemical potentials midway between those of the film's equilibria with its two neighbouring solids. In rev-vdW-DF2's tests of this slab with Cl, CO and an adatom, a finer k-mesh than the energies' moved an energy of adsorption by up to 0.01 eV (1.1%), a wider cell (where the site was the same) by 0.006 eV (0.5%), and more held layers by 0.04 eV (3.5%), where the percentages are of those energies' mean size. The film is taken to be this form of the crystal, though it may grow in another, or be amorphous.", "method": "Plane-wave PAW DFT in our DFT code. rev-vdW-DF2 made the structures and vibrations, from starts that learned potentials proposed, and r²SCAN+rVV10, optB88-vdW and RPBE are single points on those structures. optB88-vdW is close kin to rev-vdW-DF2, so their agreement shows little, and RPBE has no dispersion, so it binds large fragments too weakly. A star marks what is adsorbed. Each fragment is alone in its cell on a clean face, where a film that grows is crowded and rough. Energies are electronic, with no zero-point energy unless they say so. The slab is Ti24Si48, with its lowest 30 atoms held, in a cell of 1.36 nm² by 22.5 Å, with a dipole correction. Its k-mesh is 2×2 shifted for structures and 3×3 for energies, which are extrapolated from a Gaussian smearing of 0.2 eV. Each energy had a search for lower electronic states. rev-vdW-DF2's also tested for a magnet, and the other methods have spin only where it found one. Wavenumbers are with the slab held still, so by the reduced mass the stretch of a bond to one of its atoms is too low, by up to about half where that atom is much the lighter. Reactants and products are each at their lowest found, and apart, from runs that aren't among those timed here. Atoms count as bonded within 1.22 times the sum of their covalent radii plus 0.1 Å, and hollows of different stacking aren't told apart.", "search": "The learned potential PET-MAD began 64 scans, and refined the lowest, which it also tried at 24 other places. Another learned potential climbed from 32 copies of the lowest tops. DFT tried 3 of the lowest paths, and a lower one may exist. Moves between sites and conformers are taken to be faster than the step. One calculator jumped between all these structures, which is the likely cause of any warning on its trajectory's energy.", "known_errors": ["Against 15 barriers of small molecules on Ru, Rh, Ir and NiAl, derived from measurements (three are those of functionals that match molecular beams, one of them RPBE), the mean absolute error was 0.41 eV (46% of the mean size) in rev-vdW-DF2, 0.50 (55%) in r²SCAN+rVV10, 0.35 (39%) in optB88-vdW and 0.16 (18%) in RPBE. On average rev-vdW-DF2 put the 7 from the gas 0.56 eV (77%) too low, the 5 splittings on the surface 0.29 eV (31%) too low and the 3 recombinations 0.28 eV (22%) too high. In rev-vdW-DF2, 29 differences between them of over 0.2 eV (0.87 on average) were 58% off, and 86% had the right sign. So rev-vdW-DF2 missed our pass mark (0.2 eV and 25%, with differences under 50% off and 85% right in sign). RPBE met it. Trends between faces are barely tested. No measured case had a halogen, a precursor or a large ligand, or was on Mo or a silicide.", "In all 26 whole reactions that were checked against tabulated enthalpies (of metal halides, carbonyls and RuO₄), all four methods put the way from the gaseous precursor to the film too far uphill, by a mean 1.6 to 1.9 eV a molecule (47% to 57% of the mean size). Their spread doesn't show this error, and how it's shared among the steps is unknown.", "A random 162 steps were searched again on PET-MAD alone, about three times as hard and from another seed. In rev-vdW-DF2 its top was over 0.1 eV lower (about 14% of a typical barrier) in 24, and that much higher in 11. Only 10 of the lower ones were converged saddles that lead to the products, and those were at most 0.5 eV lower.", "As a test of the program alone, VASP made r²SCAN+rVV10 single points on the same structures for 1099 steps of smaller fragments without spin. Its barriers differed from our DFT code's by a mean 0.004 eV (0.6% of their mean size), and by at most 0.03."], "outcome": "The top is a saddle that was converged on DFT's forces, with a negative curvature along its mode. DFT relaxations from its two sides gave the structures before and after it. Those could stop at 0.05 eV/Å, so either may be a shelf and no true minimum.", "top_above_the_reactants_eV": {"rev-vdW-DF2": 2.32, "r²SCAN+rVV10": 2.35, "optB88-vdW": 2.29, "RPBE": 2.38, "range": "0.09 eV, 4% of their mean size (0.06 eV without RPBE)"}, "reaction_energy_eV": {"rev-vdW-DF2": 1.96, "r²SCAN+rVV10": 1.98, "optB88-vdW": 1.85, "RPBE": 2.0, "range": "0.15 eV, 8% of their mean size (0.13 eV without RPBE)", "signs": "agree"}, "rates": {"about": "By transition-state theory, at kT/h over the highest in free energy of the top and the two sides, with no tunnelling, diffusion or count of equivalent paths. Where two fragments meet, a constant is per site, and is to be multiplied by both coverages. The adsorbate's atoms vibrate harmonically on a rigid slab, with imaginary modes and those under 50 cm⁻¹ raised to that, which understates the entropy of what is loosely bound.", "°C": [200, 300, 400], "forward": {"rev-vdW-DF2_zero_point_change_to_the_top_eV": -0.08, "rev-vdW-DF2_prefactor_over_the_top_at_300_°C_per_s": "4.2e+12", "log10_rate_constant_per_s": {"rev-vdW-DF2": [-11.3, -7.1, -4.1], "r²SCAN+rVV10": [-11.6, -7.4, -4.3], "optB88-vdW": [-11.0, -6.8, -3.9], "RPBE": [-11.9, -7.6, -4.5], "range": [0.9, 0.8, 0.6], "range_without_RPBE": [0.6, 0.6, 0.4]}}, "backward": {"rev-vdW-DF2_zero_point_change_to_the_top_eV": -0.08, "rev-vdW-DF2_prefactor_over_the_top_at_300_°C_per_s": "9.1e+12", "log10_rate_constant_per_s": {"rev-vdW-DF2": [9.9, 10.5, 10.9], "r²SCAN+rVV10": [9.8, 10.4, 10.8], "optB88-vdW": [9.1, 9.8, 10.3], "RPBE": [9.7, 10.3, 10.8], "range": [0.8, 0.7, 0.6], "range_without_RPBE": [0.8, 0.7, 0.6]}}}, "in_rev-vdW-DF2": {"apart": {"Ti(Cp)*": "Ti to 4 Si and 1 Ti", "Ti*": "Ti to 4 Si and 2 Ti", "(Cp)*": "C to 1 Ti (×5)"}, "along_the_path": {"before": {"eV_against_the_top_on_the_structures_mesh": -0.15, "parting_Ti1–C6_Å": 2.22, "bonded": "Ti to 4 Si and 2 Ti; C to 1 Si"}, "top": {"eV_against_the_top_on_the_structures_mesh": 0.0, "parting_Ti1–C6_Å": 2.7, "bonded": "Ti to 4 Si and 2 Ti; C to 1 Si"}, "after": {"eV_against_the_top_on_the_structures_mesh": -0.09, "parting_Ti1–C6_Å": 3.1, "bonded": "Ti to 4 Si and 2 Ti; C to 1 Si"}}, "at_the_top": {"bonds_to_the_slab_Å": {"Ti1–Si(s)": [2.56, 2.63, 2.67, 2.69], "Ti1–Ti(s)": [2.58, 3.31], "C2–Si(s)": [2.12]}, "own_bonds_Å": {"C2–C4": 1.47, "C4–C6": 1.39, "C6–C8": 1.44, "C2–C10": 1.46, "C8–C10": 1.38}, "bader_charge_e": 0.5, "bader_charges_e": {"Ti1": 1.04, "C2": -0.4, "C4": -0.09, "C6": -0.16, "C8": -0.04, "C10": -0.04}, "work_function_eV": {"clean": 4.68, "with_it": 4.18}, "d_band_centre_of_the_bonded_atoms_when_clean_eV": 1.08, "moment_of_the_cell_μB": 0.59, "largest_move_of_a_slab_atom_Å": 0.27, "wavenumbers_cm-1": "57i 62 88 123 147 176 181 200 224 565 605 688 725 744 790 813 847 880 959 981 1015 1055 1094 1209 1270 1356 1382 1468 2997 3004 3116 3132 3136", "structure_Å": "Ti1 0.00 0.00 0.64; C2 -3.64 -1.91 2.03; H3 -4.66 -1.90 2.45; C4 -2.87 -0.67 2.18; H5 -3.30 0.32 2.15; C6 -1.57 -1.01 2.59; H7 -0.84 -0.29 2.99; C8 -1.49 -2.44 2.70; H9 -0.60 -3.00 2.97; C10 -2.72 -2.99 2.41; H11 -2.97 -4.05 2.39; Ti(s) 0.09 0.15 -1.93; Ti(s) -2.85 -0.51 -0.98; Si(s) -0.92 -2.09 -0.66; Si(s) 1.81 1.65 -0.41; Si(s) 1.39 -2.23 0.06; Si(s) -1.76 1.75 0.01; Si(s) -4.37 -2.33 0.08"}}, "notes_on_the_results": {"doubts": ["(Cp)* moves an atom of the slab by 1.39 Å, so it doesn't simply lie on the face as that was cut."]}, "run_times": ["a search for a fragment's poses with the learned potential PET-MAD (83 atoms): 518 s on 16 vCPUs (AMD EPYC).", "a search for a step's saddles with the learned potential PET-MAD (83 atoms): 2,220 s on 16 vCPUs (AMD EPYC).", "rev-vdW-DF2 search for a saddle and its ends in our DFT code, with the learned potential PET-MAD choosing the steps, 2 runs (83 atoms): 459 to 753 s each on 16 vCPUs (AMD EPYC).", "rev-vdW-DF2 relaxation of a slab in our DFT code (72 atoms): 25 s on 16 vCPUs (AMD EPYC).", "rev-vdW-DF2 single point on a slab in our DFT code, with a search for lower electronic states, 3 runs (72 to 83 atoms): 15 to 281 s each on 16 vCPUs (AMD EPYC).", "r²SCAN+rVV10 single point on a slab in our DFT code, with a search for lower electronic states, 2 runs (72 to 83 atoms): 68 to 233 s each on 16 vCPUs (AMD EPYC).", "optB88-vdW single point on a slab in our DFT code, with a search for lower electronic states, 2 runs (72 to 83 atoms): 23 to 173 s each on 16 vCPUs (AMD EPYC).", "RPBE single point on a slab in our DFT code, with a search for lower electronic states, 2 runs (72 to 83 atoms): 31 to 352 s each on 16 vCPUs (AMD EPYC, Intel Xeon).", "searches for saddles and their ends with a learned potential, and not DFT (83 atoms): 48 s on one shared H100.", "rev-vdW-DF2 force constants of an adsorbate by finite differences in our DFT code, 2 runs (83 atoms): 615 to 1,412 s each on 16 vCPUs (AMD EPYC, Intel Xeon)."]}